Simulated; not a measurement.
{"formula": "SrPd4Si4", "space_group": "I4/m", "property": "phonon-limited electrical resistivity", "method": {"name": "An attempt at harmonic phonons and their coupling to the electrons by linear response in r²SCAN, without spin–orbit coupling", "program": "dft", "known_error": "In our tests, several metals that have been made had an imaginary phonon in PBEsol, and of the 48 that didn't, three had one in r²SCAN."}, "values": {"resistivity_300K_microohm_cm": null}, "structure": {"cell": {"a": 8.35, "c": 4.597}, "sites": [["Sr", "2a", 0, 0, 0], ["Pd", "8h", 0.19, 0.3331, 0], ["Si", "8h", 0.1119, 0.6134, 0]], "relaxed_in": "r²SCAN", "starting_structure": "a calculated one from the Alexandria database"}, "ground_state": {"method": "r²SCAN", "program": "dft", "energy_above_hull_meV_per_atom": 14, "magnetic_order": "none"}, "notes_on_the_results": {"notes": ["No value is given. In r²SCAN it has an imaginary harmonic phonon, of 3.0i meV at Γ. The crystal may distort, or be held by its atoms' own motion, or the functional may be wrong. A mode this small can also come from too few k-points. In that phonon, Si has 53% of the atoms' mean square displacement and Pd 47%. That displacement is 100% along c. Of the mean square motion between Si and its nearest neighbours (Pd and Si), nearly all is across the bonds."]}, "run_times": {"this_property": ["r²SCAN single point, 2 runs (9 atoms): 7 s (81 k-points) and 15 s (648 k-points) on 4 vCPUs (Intel Xeon).", "r²SCAN relaxation (9 atoms, 256 k-points, 4 steps): 8 s on 16 vCPUs (Intel Xeon).", "r²SCAN DFPT electron–phonon coupling with its ground state, Boltzmann resistivity and Eliashberg equations, stopped early after an imaginary phonon (9 atoms, 6×6×6 k-mesh, 3×3×3 q-mesh): 3.0 min on 60 vCPUs (Intel Xeon).", "Together these used 3.0 vCPU-hours."]}}